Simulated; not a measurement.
{"formula": "Fe19Si12O48", "space_group": "P-1", "property": "Bader charges", "method": {"name": "r²SCAN+U (U = 2.5 eV on Fe), with Bader's analysis of the density", "program": "our DFT code", "known_error": "In our tests on over 100 crystals, our DFT code's and VASP's mean charges of an element differed by 0.01 e in the median, and by about 0.3 e at most, in perchlorates, where our DFT code's match a calculation with all the electrons."}, "notes": ["Sites are numbered by element in the order of the structure's list, and are given only where an element's atoms differ by 0.05 e or more.", "A Bader charge is not an oxidation state: in a salt it's usually smaller, and in an alloy it also counts how the atoms share the space.", "Our own script averages the atoms' charges, and gives any maximum of the density on a bond between two like atoms of a non-metal or metalloid to those atoms.", "The remaining notes are on the crystal's structure and ground state.", "In our tests on oxides, the gap in r²SCAN with a U missed measured ones by 0.5 eV on average, and was about as often too wide as too narrow.", "r²SCAN+U can choose the wrong magnetic order, or give one to a crystal that really has none."], "values": {"mean_charges_e": {"Fe": 1.76, "Si": 3.3, "O": -1.52}, "charges_of_unlike_sites_e": {"Fe1": 1.51, "Fe2": 1.99, "Fe3": 1.99, "Fe4": 1.99, "Fe5": 1.99, "Fe6": 1.49, "Fe7": 1.49, "Fe8": 1.51, "Fe9": 1.99, "Fe10": 1.52, "O1": -1.5, "O2": -1.52, "O3": -1.53, "O4": -1.47, "O5": -1.53, "O6": -1.48, "O7": -1.54, "O8": -1.52, "O9": -1.5, "O10": -1.54, "O11": -1.54, "O12": -1.51, "O13": -1.52, "O14": -1.54, "O15": -1.55, "O16": -1.51, "O17": -1.52, "O18": -1.52, "O19": -1.52, "O20": -1.49, "O21": -1.54, "O22": -1.58, "O23": -1.51, "O24": -1.53}, "mean_basin_volumes_Å3": {"Fe": 8.9, "Si": 2.8, "O": 13.9}}, "structure": {"cell": {"a": 7.58, "b": 11.308, "c": 11.333, "alpha": 68.41, "beta": 74.8, "gamma": 81.65}, "sites": [["Fe", "1a", 0, 0, 0], ["Fe", "2i", 0.0705, 0.3257, 0.2724], ["Fe", "2i", 0.071, 0.3276, 0.7757], ["Fe", "2i", 0.2577, 0.0105, 0.2239], ["Fe", "2i", 0.2646, 0.0053, 0.7271], ["Fe", "2i", 0.3173, 0.8361, 0.5058], ["Fe", "2i", 0.3209, 0.3415, 0.4954], ["Fe", "2i", 0.3309, 0.3375, -0.0012], ["Fe", "2i", 0.3993, 0.6634, 0.2714], ["Fe", "2i", 0.413, 0.6642, 0.7815], ["Si", "2i", 0.0144, 0.7641, 0.4021], ["Si", "2i", 0.0517, 0.8038, 0.9024], ["Si", "2i", 0.2758, 0.5315, 0.1004], ["Si", "2i", 0.3243, 0.5681, 0.5979], ["Si", "2i", 0.3365, 0.096, 0.4078], ["Si", "2i", 0.3856, 0.1353, 0.9029], ["O", "2i", 0.0195, 0.0442, 0.169], ["O", "2i", 0.0303, 0.794, 0.0525], ["O", "2i", 0.0608, 0.2998, 0.1088], ["O", "2i", 0.0611, 0.528, 0.1825], ["O", "2i", 0.0811, 0.3171, 0.4482], ["O", "2i", 0.1298, 0.6742, 0.3192], ["O", "2i", 0.1353, 0.8746, 0.3919], ["O", "2i", 0.1611, 0.191, 0.6698], ["O", "2i", 0.185, 0.1454, 0.3188], ["O", "2i", 0.2039, 0.6668, 0.6691], ["O", "2i", 0.2172, 0.452, 0.606], ["O", "2i", 0.2619, 0.8153, 0.8166], ["O", "2i", 0.2583, 0.0014, 0.5557], ["O", "2i", 0.2681, 0.0331, 0.8927], ["O", "2i", 0.2994, 0.5338, 0.9542], ["O", "2i", 0.321, 0.2868, 0.8274], ["O", "2i", 0.3345, 0.3804, 0.1786], ["O", "2i", 0.3654, 0.1301, 0.0515], ["O", "2i", 0.3945, 0.6336, 0.1104], ["O", "2i", 0.4024, 0.8627, 0.1804], ["O", "2i", 0.4085, 0.6656, 0.4491], ["O", "2i", 0.4525, 0.2049, 0.4109], ["O", "2i", 0.4603, 0.9983, 0.3326], ["O", "2i", 0.4949, 0.4788, 0.3381]], "relaxed_in": "r²SCAN+U (U = 2.5 eV on Fe)", "starting_structure": "a calculated one from the Materials Project"}, "ground_state": {"method": "r²SCAN+U", "program": "our DFT code", "energy_above_hull_meV_per_atom": 41, "magnetic_order": "ferrimagnetic"}, "run_times": {"this_property": ["Our DFT code, r²SCAN+U single point with Bader charges (79 atoms, 60 k-points, spin-polarised): 5.7 min on 32 vCPUs (Intel Xeon)."]}}